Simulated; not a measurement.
{"formula": "ZrSe2S", "space_group": "P2_1/m", "property": "lattice thermal conductivity", "of": {"temperature_K": 600}, "method": {"name": "the phonons' Boltzmann equation with three-phonon, four-phonon and isotope scattering, and wave-like tunnelling between branches, on forces from r²SCAN+rVV10", "program": "The DFT code, phono3py 4.13 and FourPhonon 1.3, with our own scripts for the force constants", "known_error": "In our test of r²SCAN+rVV10 near 300 K on 14 crystals of layers or chains, and none of molecules, it was typically a factor of 1.4 from the measured value, and mostly too high."}, "notes": ["Se and S are ordered here on sites with like surroundings, over which a real sample may mix them at random. The conductivity is the ordered model's. Scattering by disorder is left out, so the disordered alloy's may be several times lower, above all where it mixes unlike masses.", "The conductivity is a mean over directions, for the perfect lattice as it is at 0 K, whether or not that survives to this temperature.", "The force constants were fitted to the forces in 178 randomly displaced supercells, with Born charges found by perturbation theory with r²SCAN.", "The strongest bonds set the cubic forces' share, which says little of a loosely held atom.", "The carriers' medians are weighted by the heat that each mode carries, and that of the free path needn't be the product of the other two. These medians follow whichever modes still carry the heat, so more scattering can raise them.", "Branches are counted from the lowest at each wavevector.", "The phonons' mesh has 1,309 wavevectors, and a listed mode's share of the heat is that of all its equivalent wavevectors together. The modes nearest Γ also stand for the longer waves that the mesh misses, so their shares, and those of the lowest frequencies, depend on the mesh. The four-phonon rates are sampled at random, so the lifetime and share of a mode that is scattered mostly that way can be far off.", "Tunnelling between branches is in the conductivity, and is left out of the shares of the heat and of the medians.", "An element's sites are numbered in the order in which the structure lists them.", "Wavevectors q are in the reciprocal axes of the conventional cell."], "caution": "Some of these results are doubtful; see the notes after them.", "structure": {"cell": {"a": 5.288, "b": 3.709, "c": 9.36, "beta": 97.61}, "sites": [["Zr", "2e", 0.2167, 0.25, 0.3536], ["Se", "2e", 0.0512, 0.25, 0.8226], ["Se", "2e", 0.6108, 0.25, 0.8305], ["S", "2e", 0.7375, 0.25, 0.4497]], "relaxed_in": "r²SCAN+rVV10", "starting_structure": "a calculated one from the Open Quantum Materials Database"}, "values": {"conductivity_W_per_m_K": 1.3, "conductivity_by_axis_W_per_m_K": {"a": null, "b": 2.2, "c": null}, "principal_conductivities_W_per_m_K": [null, null, 2.2], "isotopically_pure_conductivity_W_per_m_K": 1.3, "conductivity_in_100_nm_grains_W_per_m_K": 1.2, "frequency_below_which_heat_is_carried_in_100_nm_grains_cm-1": {"50%": 66, "90%": 186}, "percent_of_heat_by_the_lowest_three_branches_in_100_nm_grains": 56, "lattice_thermal_diffusivity_mm2_per_s": 0.73, "isochoric_heat_capacity_MJ_per_m3_K": 1.79, "heat_carriers": {"median_free_path_nm": 4.3, "median_speed_km_per_s": 2.1, "median_lifetime_ps": 2.1, "percent_of_heat_capacity_that_carries_half_the_heat": 3.7}, "frequency_below_which_heat_is_carried_cm-1": {"50%": 64, "90%": 172}, "percent_of_heat_by_frequency_cm-1": {"0 to 50": 37, "50 to 100": 45, "100 to 150": 7, "150 to 200": 2, "200 to 250": 2, "250 to 300": 5, "over 300": 2}, "percent_of_heat_by_branch": {"1": 20, "2": 22, "3": 16, "4": 5, "5": 5, "6": 8, "7 to 24": 23}, "modes_that_carry_the_most_heat": [{"branch": 3, "at": "q = (0, 1/17, 0)", "equivalent_wavevectors": 2, "frequency_cm-1": 28, "speed_km_per_s": 5.2, "lifetime_ps": 8.5, "percent_of_heat": 1.3}, {"branch": 2, "at": "q = (0, 1/17, 1/7)", "equivalent_wavevectors": 4, "frequency_cm-1": 17, "speed_km_per_s": 2.4, "lifetime_ps": 21, "percent_of_heat": 1.1}, {"branch": 2, "at": "q = (1/11, 1/17, 0)", "equivalent_wavevectors": 4, "frequency_cm-1": 26, "speed_km_per_s": 3.2, "lifetime_ps": 6.8, "percent_of_heat": 0.7}, {"branch": 3, "at": "q = (1/11, 0, 0)", "equivalent_wavevectors": 2, "frequency_cm-1": 28, "speed_km_per_s": 4.7, "lifetime_ps": 5.3, "percent_of_heat": 0.7}, {"branch": 2, "at": "q = (0, 0, 1/7)", "equivalent_wavevectors": 2, "frequency_cm-1": 10, "speed_km_per_s": 1.8, "lifetime_ps": 42, "percent_of_heat": 0.7}, {"branch": 3, "at": "q = (0, 0, 1/7)", "equivalent_wavevectors": 2, "frequency_cm-1": 16, "speed_km_per_s": 3.0, "lifetime_ps": 14, "percent_of_heat": 0.7}, {"branch": 3, "at": "q = (0, 1/17, 1/7)", "equivalent_wavevectors": 4, "frequency_cm-1": 30, "speed_km_per_s": 4.8, "lifetime_ps": 3.1, "percent_of_heat": 0.7}, {"branch": 2, "at": "q = (0, 1/17, 0)", "equivalent_wavevectors": 2, "frequency_cm-1": 10, "speed_km_per_s": 2.1, "lifetime_ps": 27, "percent_of_heat": 0.7}], "heat_capacity_weighted_anharmonic_linewidth_percent_of_frequency": 7.5, "cubic_forces_at_classical_thermal_displacements_percent_of_harmonic": 25, "four_phonon_percent_of_heat_carrying_phonons_scattering": 32, "tunnelling_percent_of_conductivity": 14}, "ground_state": {"method": "r²SCAN+rVV10", "program": "dft", "energy_above_hull_meV_per_atom": 0, "magnetic_order": "none"}, "notes_on_the_results": {"notes": ["The direction of the lowest principal value lies 2° from the normal to a and b.", "The lowest value by direction isn't settled, since much of it is tunnelling between modes, which this method overestimates across weakly bound layers or chains. So only the highest counts as a value.", "The conductivity would be 63% higher without four-phonon scattering, and 4% lower in the relaxation-time approximation. The rise without four-phonon scattering is more than those collisions' share suggests, partly since it rests on modes with little other scattering, which are sampled coarsely.", "Our own correction for the longest sound waves, which phono3py's mesh samples poorly, gives 5% of the conductivity.", "The grains' walls are taken to scatter every phonon. The conductivity in grains includes 0.18 W/(m K) of tunnelling, which was calculated again with the walls' scattering added to the modes' widths.", "Tunnelling isn't calculated again for the mean values without four-phonon scattering and with one isotope of each element, but is held at 0.18 W/(m K).", "By the fitted force constants, the lowest optical mode at Γ is 44 cm⁻¹, with 99% of its kinetic energy on Se (53% on Se2 and 46% on Se1); and the lowest mode of the waves that double the cell, at q = (0, 0, 1/2), is 15 cm⁻¹, moving the atoms mostly along a, with 54% of its kinetic energy on Se (27% on Se1 and 27% on Se2), 34% on Zr and 12% on S. Under 40 cm⁻¹ the fit can be off by tens of cm⁻¹, and can hide a weak instability. A mode can be low because its atoms are heavy, so these shares needn't show which atom is held most loosely.", "At 600 K its phonons are strongly damped. Heat then also shifts their frequencies, which is left out, and can change the value by a third or more.", "A separate calculation of its harmonic spectrum, by frozen waves, found no imaginary mode at its own wavevectors.", "The remaining notes are on the crystal's structure and ground state.", "At its size, the gap in r²SCAN+rVV10 is typically 20 to 40% too narrow, by our tests, and can be under half the real one."]}, "run_times": {"this_property": ["Drawing of randomly displaced supercells: 2 s on 4 vCPUs (AMD EPYC).", "r²SCAN+rVV10 single point, 138 runs: from 7 s (32 atoms, 2×2×2 k-mesh) to 21 s (40 atoms, 18 k-points) on 16 vCPUs (AMD EPYC), summing to 27 min.", "r²SCAN+rVV10 single point, 44 runs (24 atoms): from 15 s (10 k-points) to 24 s (12 k-points) on 4 vCPUs (AMD EPYC), summing to 14 min.", "r²SCAN DFPT permittivity and Born charges with their ground state (8 atoms, 126 k-points, 840-point k-mesh for the density and further k-points of its own for the field's response): 2.1 min on 16 vCPUs (AMD EPYC).", "phono3py and FourPhonon, phonon Boltzmann transport with three-phonon scattering and randomly sampled four-phonon processes, after a fit of force constants to given forces (8 atoms, 1,309 three-phonon q-points): 6.4 min on 16 vCPUs (AMD EPYC).", "Together these used 10 vCPU-hours."]}}